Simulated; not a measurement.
{"formula": "ZnRhF5", "space_group": "C2/c", "property": "doping limits", "method": {"name": "r²SCAN supercells of the charged native defects, at one k-point, corrected for their size, and set against HSE06's band edges", "program": "VASP 6.6.1, with our DFT code for the band edges and the permittivity, and pydefect 0.10.1 for the correction", "known_error": "Where two crystals' limits differed by 0.75 eV or more, the one with the lower value had reached the higher measured carrier density in 26 of 26 p-type pairs, mostly against three oxides, and 36 of 47 n-type ones, and in wide gaps the limits can be too hopeful by 0.7 eV or more."}, "notes": ["The limits are from vacancies of Zn, Rh and F; interstitial Zn, Rh and F; the antisites F on Zn, F on Rh, Zn on F, Rh on F, Rh on Zn and Zn on Rh. Net charges are in brackets, with any spin. With its electrons paired, each is taken at its usual charges, or, if it has none, at growing charges of both signs, up to one that is too great for it, and beyond 4 only as far as its ions' full charges lead. Unpaired electrons are tried where one of those states has a level for them. A listed state needn't be the defect's stable one anywhere in the gap, and at a high charge may include carriers that the host traps beside it. The supercell has 70 atoms, and its images lie 9.7 Å apart. There, at one mean-value k-point, away from Γ, VASP relaxed 96 defect structures with PBEsol, and then, with r²SCAN, each defect's best at each charge that it held. A relaxation stops, often at its first step in the second functional, once it is predicted to gain under 4 meV more in the first or 8 meV in the second, and that gain is counted. One that runs out of steps may have up to 50 meV left. The size correction (after Kumagai and Oba) uses a static permittivity of 5.1 to 12.5 by axis.", "A limit is the Fermi level at which the first of these native defects costs nothing, and says nothing of whether a dopant dissolves or is shallow. The growth may be as rich in F as the element is at 0 K, and isn't limited by the hot gas.", "The remaining notes are on the crystal's structure and ground state.", "In our tests on compounds of Rh, Ir, Pd, Pt or Au with oxygen or a halogen, the gap in r²SCAN was typically 30 to 50% narrower than HSE06's, which may itself be too wide."], "caution": "The crystal's structure or ground state is in some doubt; see the notes after the results.", "values": {"host_band_gap_eV": 3.23, "p_type_limit_above_valence_band_eV": null, "n_type_limit_below_conduction_band_eV": 1.11, "growth_for_these_limits": "the best for each doping", "are_only_lower_bounds": true}, "structure": {"cell": {"a": 8.333, "b": 6.293, "c": 7.351, "beta": 114.21}, "sites": [["Zn", "4e", 0, 0.4811, 0.25], ["Rh", "4a", 0, 0, 0], ["F", "4e", 0, 0.1179, 0.25], ["F", "8f", -0.035, 0.3059, 0.5337], ["F", "8f", 0.2482, 0.5662, 0.8546]], "relaxed_in": "r²SCAN", "starting_structure": "a calculated one from the Alexandria database"}, "ground_state": {"method": "r²SCAN", "program": "our DFT code", "energy_above_hull_meV_per_atom": 71, "magnetic_order": "none"}, "notes_on_the_results": {"notes": ["Aligned by the mean electrostatic potential, HSE06's valence-band top lies 1.28 eV below r²SCAN's, and its conduction-band bottom 0.65 eV above r²SCAN's, whose gap is 1.29 eV with the supercell's settings. In compounds of Rh, HSE06's gap may err either way, and the limits with it, which we haven't checked. The chemical potentials are bounded by the crystal's competing phases, calculated in our DFT code with r²SCAN at 0 K. Any lower form of its own formula is ignored. These energies put the crystal 71 meV per atom above its competing phases of other formulas, so it is taken as level with them, which narrows the chemical potentials' range or fixes them. No growth is in equilibrium with so unstable a crystal. Its own atoms' chemical potentials are on average 0.07 eV higher than those that are used, and one element's may be many times that, which could shift a limit either way.", "p-type limit: not settled, since a calculation gave no energy for interstitial F (+), which might pin first. The structures that did settle put it at −0.31 eV or more, counted from the valence-band top into the gap. Only with the Fermi level at that value would Rh on Zn (+) cost nothing. This is with chemical potentials, counted from the elements at 0 K, of −5.07 eV for Zn, −3.19 eV for Rh and −1.35 eV for F, in equilibrium with solid RhF₃ from the Materials Project, solid ZnF₂ from the Materials Project and solid ZnRhF₆ from the Materials Project.", "In that growth, with the Fermi level at the valence-band top, the formation energies, in the order in which the donors would pin it, are 0.31 eV for Rh on Zn (+), 0.78 eV for interstitial Zn (2+), 2.53 eV for interstitial Rh (3+), 1.00 eV for the F vacancy (+), 4.13 eV for Rh on F (3+, spin 1/2), 4.49 eV for Rh on F (2+, spin 1), 3.28 eV for interstitial Zn (+, spin 1/2) and 4.02 eV for Zn on F (+). For interstitial Rh (+), interstitial Rh (2+), Zn on F (3+) and Rh on F (+) there is only a rough estimate from PBEsol, by which each would pin the Fermi level later. Rh on Zn (+) has 6 F at 1.97 to 2.09 Å, where Zn had 5 F at 1.91 to 2.29 Å (of which 1 F is now 2.87 Å away), and one F atom has moved 0.8 Å away from the defect's site.", "n-type limit: 1.11 eV, counted from the conduction-band bottom into the gap. With the Fermi level there, Zn on Rh (−) costs nothing. This is with chemical potentials, counted from the elements at 0 K, of −2.94 eV for Zn, 0.00 eV for Rh and −2.41 eV for F, in equilibrium with elemental Rh, solid RhF₃ from the Materials Project and solid ZnF₂ from the Materials Project.", "In that growth, with the Fermi level at the conduction-band bottom, the formation energies, in the order in which the acceptors would pin it, are −1.11 eV for Zn on Rh (−), −0.52 eV for the Zn vacancy (2−), 0.16 eV for the Rh vacancy (3−), 0.09 eV for the F vacancy (−), 0.74 eV for the Zn vacancy (−, spin 1/2), 0.77 eV for interstitial F (−), 3.52 eV for Rh on F (−, spin 3/2) and 4.52 eV for F on Zn (−). For F on Zn (3−) and F on Zn (2−) there is only a rough estimate from PBEsol, by which each would pin the Fermi level later. Zn on Rh (−) has 6 F at 1.95 to 2.05 Å, where Rh had 6 F at 1.98 Å.", "F on Zn (+), F on Rh (2+), Rh on F (4+), the Rh vacancy (2−) and F on Rh (2−) are left out, since each doesn't hold that charge here, and takes electrons from the valence band or from distant atoms. Zn on F (−), Rh on F (2−), Rh on F (4−) and Rh on F (3−) are left out, since each doesn't hold that charge here, and gives electrons to the conduction band or to distant atoms. F on Rh (4−) is left out, since it gave no energy, so a limit may in truth lie deeper in the gap. Whether a defect holds a charge was tested only in PBEsol or r²SCAN, so a state that is left out might be held with the Fermi level between r²SCAN's band edge and HSE06's. One of the runs for F on Zn (3−) gave no usable energy, so a cheaper form may have been missed. A hole or an electron in a wide orbital that is made of a band's own states is taken to move with that band's edge from r²SCAN to HSE06. The formation energies above include that change, which is 0.65 eV for interstitial Zn (+, spin 1/2).", "The remaining notes are on the crystal's structure and ground state.", "The crystal's relaxation moved far from the starting structure."]}, "run_times": {"this_property": ["Our DFT code, r²SCAN single point (14 atoms, 63 k-points): 5 s on 4 vCPUs (AMD EPYC).", "Our DFT code, HSE06 single point with band energies (14 atoms, 98 k-points, bands at 2 k-points): 72 s on 16 vCPUs (Intel Xeon).", "Our DFT code, r²SCAN single point with band energies (14 atoms, 128 k-points, bands at 4 k-points): 7 s on 4 vCPUs (AMD EPYC).", "Our DFT code, r²SCAN DFPT Γ-point phonons, permittivity and Born charges with their ground state (14 atoms, 147 k-points, further k-points of its own for the field's response): 86 s on 16 vCPUs (Intel Xeon).", "pydefect, finite-size charge corrections, 112 runs: 2 to 4 s each on 4 vCPUs, summing to 4.8 min.", "Its runs, timed or not, include those on the perfect crystal, and any on an element, but not those behind its hull of competing phases."]}}